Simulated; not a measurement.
{"formula": "Ba3In2P4", "space_group": "C2/c", "property": "point defect", "of": {"defect": "La on Ba's site", "site": ["Ba", "4e", 0, 0.0989, 0.25]}, "method": {"name": "r²SCAN+rVV10 supercell at one k-point, searched from several starting structures in PBEsol, corrected for its size, and set against HSE06's band edges", "program": "VASP 6.6.1, with our DFT code for the band edges and the permittivity, and pydefect 0.10.1 for the correction"}, "notes": ["Charges from +1 to −1 were calculated, in a supercell of 54 atoms whose images lie 10.9 Å apart. There, at one mean-value k-point, away from Γ, VASP relaxed eleven defect structures with PBEsol, and then, with r²SCAN+rVV10, the best at each charge that the defect held. A relaxation stops, often at its first step in the second functional, once it is predicted to gain under 4 meV more in the first or 8 meV in the second, and that gain is counted. One that runs out of steps may have up to 50 meV left. The size correction (after Kumagai and Oba) uses a static permittivity of 16 to 21 by axis. Of two sites it is on the one that is lowest at a charge of +1, by 0.52 eV in PBEsol. Its other charges were started only there, and on another site its levels may differ.", "Only the nearest neighbours are listed, so longer bonds may be left out.", "The remaining notes are on the crystal's structure and ground state.", "The gap in r²SCAN+rVV10 is typically 20 to 30% too narrow, by our tests."], "caution": "Some of these results are doubtful; see the notes after them.", "structure": {"cell": {"a": 14.012, "b": 10.871, "c": 7.07, "beta": 90.14}, "sites": [["Ba", "4e", 0, 0.0989, 0.25], ["Ba", "8f", 0.1225, 0.3705, 0.5438], ["In", "8f", 0.2037, 0.1224, 0.9158], ["P", "8f", 0.1162, 0.3253, 0.027], ["P", "8f", 0.1581, 0.0854, 0.568]], "relaxed_in": "r²SCAN+rVV10", "starting_structure": "a calculated one from the Materials Project"}, "values": {"host_band_gap_eV": 1.82, "stable_charges": [1, 0], "transition_levels": [{"charges": "+1/0", "above_valence_band_eV": null, "below_conduction_band_eV": null}], "formation_energy_with_fermi_level_at_valence_band_top_eV": {"+1": -0.47, "0": null}, "formation_energy_with_fermi_level_in_mid_gap_eV": 0.44, "growth_for_these_energies": {"favours_the_defect": "most", "chemical_potentials_from_elements_at_0_K_eV": {"La": -2.89, "Ba": -1.95}, "in_equilibrium_with": ["solid BaIn₂P₂ from the Materials Project", "solid LaP from the Materials Project"]}, "unpaired_electrons": {"+1": 0, "0": 1}}, "ground_state": {"method": "r²SCAN+rVV10", "program": "our DFT code", "energy_above_hull_meV_per_atom": 0, "magnetic_order": "none"}, "notes_on_the_results": {"notes": ["Aligned by the mean electrostatic potential, HSE06's valence-band top lies 0.22 eV below r²SCAN+rVV10's, and its conduction-band bottom 0.18 eV above r²SCAN+rVV10's, whose gap is 1.42 eV with the supercell's settings. Unless it is said below, a deep level stays put while those edges move, so its depth changes by that edge's shift.", "At a charge of 0 the electron has a wide orbital made of the band's own states, so that electron's energy is counted from the conduction-band bottom, and moves with it from r²SCAN to HSE06.", "At a charge of +1, it has 6 P at 3.03 to 3.21 Å and 2 In at 3.69 Å, where Ba had 6 P at 3.16 to 3.35 Å and 2 In at 3.72 Å. At a charge of 0, with one unpaired electron and 32% of the atoms' spin on one La, it has 6 P at 3.01 to 3.17 Å and 2 In at 3.68 Å, where Ba had 6 P at 3.16 to 3.35 Å and 2 In at 3.72 Å.", "Where La has a partly filled d or f shell, its levels are less sure, since r²SCAN misplaces such a shell. At a charge of −1 the extra electrons spread widely from each of the search's usual starting structures that settled in PBEsol, whose conduction band lies too low. So four distorted starting structures were relaxed again at a k-point where that band lies 0.11 eV higher. None gave a settled structure with those electrons localised in the gap. A DX centre isn't ruled out.", "At a charge of 0 the electron settles on La, whose empty 4f levels r²SCAN puts too low, so that charge's energy and levels aren't settled.", "These numbers aren't settled, and are only for information. With the Fermi level at the valence-band top, the formation energy came out at 1.32 eV at a charge of 0. Counted from the valence-band top, the runs put the level (+1/0) at 1.79 eV.", "With the Fermi level at the valence-band top, the formation energy is 3.30 eV at a charge of −1. By these runs that charge is never stable, and in a larger cell the defect may not keep it.", "With the Fermi level less than 0.47 eV above the valence-band top its energy is below zero, so it would form until it had pushed the Fermi level back.", "The remaining notes are on the crystal's structure and ground state.", "Learned potentials relaxed some other structures of this formula and put them higher, and DFT didn't calculate them, so one may still be lower."], "on_the_method": {"known_error": "Twenty donors' levels were 0.15 eV from measured ones on average, but the seven deeper than 0.1 eV were 0.4 off and the worst 1.4; formation energies were 0.5 eV off for Schottky and Frenkel pairs, nearly all in halides, and a like calculation of neutral oxygen vacancies was 0.8 eV off."}}, "run_times": {"this_property": ["Our DFT code, r²SCAN single point (18 atoms, 24 k-points): 9 s on 4 vCPUs (AMD EPYC).", "Our DFT code, r²SCAN single point (18 atoms, 90 k-points): 9 s on 16 vCPUs (AMD EPYC).", "Our DFT code, r²SCAN single point with band energies, 3 runs (18 atoms, 24 k-points): from 9 s (bands at 15 k-points) to 17 s (bands at 58 k-points) on 16 vCPUs (AMD EPYC), summing to 36 s.", "Our DFT code, HSE06 single point with band energies (18 atoms, 30 k-points, bands at 3 k-points): 4.6 min on 32 vCPUs (AMD EPYC).", "Our DFT code, r²SCAN single point with band energies (18 atoms, 36 k-points, bands at 4 k-points): 23 s on 4 vCPUs (AMD EPYC).", "Our DFT code, r²SCAN DFPT Γ-point phonons, permittivity and Born charges with their ground state (18 atoms, 30 k-points, further k-points of its own for the field's response): 2.4 min on 16 vCPUs (AMD EPYC).", "pydefect, finite-size charge corrections, 11 runs: 2 to 3 s each on 4 vCPUs, summing to 23 s.", "Its runs, timed or not, include those on the perfect crystal, and any on an element, but not those behind its hull of competing phases."]}}